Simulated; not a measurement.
{"formula": "PbBiVO5", "space_group": "P-1", "property": "lattice thermal conductivity", "of": {"temperature_K": 600}, "method": {"name": "the phonons' Boltzmann equation with three-phonon, four-phonon and isotope scattering, and wave-like tunnelling between branches, on forces from r²SCAN", "program": "The DFT code, phono3py 4.13 and FourPhonon 1.3, with our own scripts for the force constants", "known_error": "In our tests near 300 K, some in PBEsol, crystals that were too anharmonic for this method or had imaginary modes came out at 0.3 to 4 times the measured value."}, "notes": ["The crystal is taken as perfectly ordered, and any mixing of its elements on one kind of site, as in a solid solution, would usually lower the conductivity, and greatly if their masses differ widely.", "Wavevectors q are in the reciprocal axes of the conventional cell.", "The vibrations are calculated without spin–orbit coupling, which can shift them with such heavy atoms.", "The remaining notes are on the crystal's structure and ground state.", "With spin–orbit coupling a gap in r²SCAN is usually too narrow, so it needn't be nearer the real one than the gap without."], "caution": "Some of these results are doubtful; see the notes after them.", "values": {"conductivity_W_per_m_K": null}, "structure": {"cell": {"a": 5.877, "b": 7.129, "c": 7.181, "alpha": 105.46, "beta": 111.28, "gamma": 99.47}, "sites": [["Pb", "2i", 0.1669, 0.1127, 0.3206], ["Bi", "2i", 0.4087, 0.7442, 0.9654], ["V", "2i", 0.1766, 0.6543, 0.3661], ["O", "2i", 0.0423, 0.4007, 0.2025], ["O", "2i", 0.0551, 0.2327, 0.6383], ["O", "2i", 0.2588, -0.0057, 0.9587], ["O", "2i", 0.3652, 0.6764, 0.622], ["O", "2i", 0.3717, 0.792, 0.2889]], "relaxed_in": "r²SCAN", "starting_structure": "a calculated one from the Materials Project"}, "ground_state": {"method": "r²SCAN", "program": "dft", "energy_above_hull_meV_per_atom": 0, "magnetic_order": "none"}, "notes_on_the_results": {"notes": ["The conductivity isn't settled, since at 600 K the calculated widths of its phonons are on average 25.9% of their frequencies, counting none as over 100%, and we trust this perturbation theory only up to 8%. Without four-phonon scattering, whose calculated rates are unsure once they are so high, the mean width would be 13.6%. The fitted force constants give no imaginary phonon.", "The solution itself came to 0.75 W/(m K), as a mean over directions. That and the figures below may be far off, and count as no values. In our tests, crystals that were too anharmonic mostly came out at 0.4 to 0.9 times their measured conductivities, but CuI at 4 times. The force constants were fitted to the forces in 142 randomly displaced supercells, with Born charges found by perturbation theory with r²SCAN.", "By direction, the solution came to 0.72 W/(m K) along a, 0.69 along b and 0.84 along c, and its principal values are 0.62, 0.80 and 0.85. The lowest lies 36° from b.", "The heat capacity is 2.39 MJ/(m³ K). In displacements as large as classical thermal motion's, the cubic forces are 21% of the harmonic ones. The strongest bonds set that figure, which says little of a loosely held atom. Over all the modes, most of which carry little heat, the phonons' widths are on average 25.9% of their frequencies, and would be 13.6% without four-phonon scattering. Four-phonon collisions make 41% of the scattering of those that carry the heat.", "Half of the heat is carried by phonons below 139 cm⁻¹, and nine tenths below 768, in a spectrum that reaches 890 and whose widest gap runs from 545 to 733. Half is carried by free paths of over 0.35 nm, in modes that hold 5.0% of the heat capacity. Half is carried by phonons that are faster than 1.7 km/s, and half by those that live longer than 0.20 ps. These medians follow whichever modes still carry the heat, so more scattering can raise them.", "By frequency, in steps of 100 cm⁻¹ from zero, the shares of the heat are 47, 9, 11, 12, 4, 3, 0, 9 and 5%. By branch, counted from the lowest at each wavevector, the first 6 carry 12, 21, 5, 1, 1 and 1%, and the other 42 together 59%.", "These are the 8 modes with the largest shares of the heat on this mesh of 441 wavevectors, each with its number of equivalent wavevectors, its frequency, speed and lifetime, and their joint share: branch 2 at q = (1/9, 0, −1/7), ×2, 11 cm⁻¹, 1.7 km/s, 9.1 ps, 2.0%; branch 2 at q = (0, 0, 1/7), ×2, 17 cm⁻¹, 2.7 km/s, 3.6 ps, 2.0%; branch 2 at q = (1/9, 0, 0), ×2, 12 cm⁻¹, 1.7 km/s, 7.3 ps, 1.5%; branch 2 at q = (0, 1/7, −1/7), ×2, 21 cm⁻¹, 2.4 km/s, 3.1 ps, 1.4%; branch 1 at q = (0, 1/7, 0), ×2, 12 cm⁻¹, 1.9 km/s, 5.0 ps, 1.3%; branch 2 at q = (0, 1/7, 0), ×2, 15 cm⁻¹, 2.0 km/s, 3.2 ps, 1.0%; branch 2 at q = (−1/9, 1/7, 1/7), ×2, 25 cm⁻¹, 2.8 km/s, 1.9 ps, 0.9%; branch 2 at q = (1/9, −1/7, 0), ×2, 12 cm⁻¹, 1.5 km/s, 5.1 ps, 0.8%. The modes nearest Γ also stand for the longer waves that the mesh misses, so their shares, and those of the lowest frequencies, depend on the mesh. The four-phonon rates are sampled at random, so the lifetime and share of a mode that is scattered mostly that way can be far off.", "It would be 23% higher without four-phonon scattering, the same with one isotope of each element, and the same by relaxation times, which treat every collision as resisting the flow. Tunnelling between modes gives 77% of it, or 0.58 W/(m K), which is left out of the shares of the heat above. In grains of 100 nm, whose walls scatter every phonon, it is 0.75 W/(m K), or 100% as much. That includes 0.58 W/(m K) of tunnelling, which was calculated again with the walls' scattering added to the modes' widths. Of the heat in those grains, tunnelling aside, half is carried below 150 cm⁻¹ and nine tenths below 769, and the lowest three branches carry 36%. With tunnelling, the conductivity within such a grain is 0.72 W/(m K) along a, 0.69 along b and 0.84 along c. Tunnelling isn't calculated again for the mean values without four-phonon scattering and with one isotope of each element, but is held at 0.58 W/(m K).", "By the fitted force constants, the lowest optical mode at Γ is 44 cm⁻¹, with 77% of its kinetic energy on Pb and 11% on O; and the lowest mode of the waves that double the cell, at q = (0, 1/2, 1/2), is 23 cm⁻¹, with 43% of its kinetic energy on Bi, 37% on Pb and 13% on O. Under 40 cm⁻¹ the fit can be off by tens of cm⁻¹, and can hide a weak instability. A mode can be low because its atoms are heavy, so these shares needn't show which atom is held most loosely.", "At 600 K its phonons are strongly damped. Heat then also shifts their frequencies, which is left out, and can change the value by a third or more.", "A separate calculation of its harmonic spectrum, by frozen waves, found no imaginary mode at its own wavevectors.", "The remaining notes are on the crystal's structure and ground state.", "Without spin–orbit coupling, a wide gap in r²SCAN of an oxide of Bi is typically within about 10% of the measured edge of absorption."]}, "run_times": {"this_property": ["Drawing of randomly displaced supercells: 2 s on 4 vCPUs (AMD EPYC).", "r²SCAN single point, 120 runs: from 6 s (48 atoms, 2×2×2 k-mesh) to 25 s (80 atoms, 2×2×2 k-mesh) on 16 vCPUs (AMD EPYC), summing to 27 min.", "r²SCAN single point, 26 runs: from 24 s (48 atoms, 4 k-points) to 41 s (80 atoms, 2 k-points) on 4 vCPUs (AMD EPYC), summing to 14 min.", "r²SCAN DFPT permittivity and Born charges with their ground state (16 atoms, 36 k-points, further k-points of its own for the field's response): 15 s on 16 vCPUs (AMD EPYC).", "phono3py and FourPhonon, phonon Boltzmann transport with three-phonon scattering and randomly sampled four-phonon processes, after a fit of force constants to given forces (16 atoms, 441 three-phonon q-points): 13 min on 16 vCPUs (AMD EPYC).", "Together these used 12 vCPU-hours."]}}